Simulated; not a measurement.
{"formula": "Sc6CN2S3", "space_group": "C2/m", "property": "electric field gradients and quadrupole couplings", "method": {"name": "r²SCAN", "program": "dft", "known_error": "In our tests on 74 crystals, 83 quadrupole couplings of various elements lay typically 10% from the measured ones, and within 25% four times in five, though small ones can be far off."}, "notes": ["The gradients are for atoms at rest. Vzz is the tensor's principal value of largest size. A coupling is the size of eQVzz/h, for the isotope's tabulated quadrupole moment Q (Stone, IAEA, INDC(NDS)-0833, 2021). A site's number counts its element's sites in the structure's order."], "caution": "Some of these results are doubtful; see the notes after them.", "values": {"sites": {"Sc1": {"Vzz_1e21_V_per_m2": -1.56, "asymmetry": 0.24, "Vzz_axis": "towards a neighbouring C", "isotope": "45Sc", "quadrupole_coupling_size_MHz": 8.29, "highest_NQR_line_MHz": 1.77}, "Sc2": {"Vzz_1e21_V_per_m2": -1.63, "asymmetry": 0.24, "Vzz_axis": "towards a neighbouring C", "isotope": "45Sc", "quadrupole_coupling_size_MHz": 8.66, "highest_NQR_line_MHz": 1.84}, "C": {"Vzz_1e21_V_per_m2": 0.18, "asymmetry": 0.05}, "N": {"Vzz_1e21_V_per_m2": 0.03}, "S1": {"Vzz_1e21_V_per_m2": 2.2, "asymmetry": 0.1, "isotope": "33S", "quadrupole_coupling_size_MHz": 3.7, "highest_NQR_line_MHz": 1.85}, "S2": {"Vzz_1e21_V_per_m2": 2.19, "asymmetry": 0.05, "isotope": "33S", "quadrupole_coupling_size_MHz": 3.67, "highest_NQR_line_MHz": 1.84}}}, "structure": {"cell": {"a": 5.888, "b": 10.189, "c": 6.156, "beta": 108.59}, "sites": [["Sc", "4i", 0.2651, 0, 0.7943], ["Sc", "8j", 0.2352, 0.1667, 0.2062], ["C", "2a", 0, 0, 0], ["N", "4g", 0, 0.3333, 0], ["S", "2d", 0, 0.5, 0.5], ["S", "4h", 0, 0.1665, 0.5]], "relaxed_in": "r²SCAN", "starting_structure": "a calculated one from the Alexandria database"}, "ground_state": {"method": "r²SCAN", "program": "dft", "energy_above_hull_meV_per_atom": 29, "magnetic_order": "none"}, "notes_on_the_results": {"notes": ["At C, N, S1 and S2, a coarser mesh of k-points may change the gradient by up to a quarter, or by 0.04 × 10²¹ V/m² where it is small.", "At N the asymmetry comes out as 0.88, and 14N's coupling and highest NQR line as 0.014 and 0.013 MHz. Only Vzz is given as a value, and it shows only that the gradient is near zero, since in a metal so small a one may be mostly the k-mesh's noise.", "Where the asymmetry is near 1, Vzz's sign and axis say little."]}, "run_times": {"this_property": ["r²SCAN single point with electric field gradients, 2 runs (12 atoms): 10 s (567 k-points) and 19 s (1,210 k-points) on 16 vCPUs (AMD EPYC)."]}}